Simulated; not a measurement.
{"formula": "Ti3Zn2Ga", "space_group": "P4/mmm", "property": "relaxed structure and formation energy", "method": {"name": "r²SCAN", "program": "dft", "known_error": "On alloys and other crystals with few anions or none in our tests, it missed measured formation enthalpies by 0.05 eV per atom and volumes by 1.5% on average. Its competing phases and elements may have used any of our builds. Put on one zero, their energies agreed within 0.13 meV per atom in nine of ten, but about one magnetic run in fifty ended in another state."}, "notes": ["A learned potential took the relaxation's first steps, and DFT finished it. No distortion of lower symmetry was looked for, except any that an order of spins or orbitals brings, so the crystal may be unstable against one.", "The hull is built from a list of measured and predicted phases of these elements, in the same method. Most of those were relaxed by a learned potential and then loosely by DFT, which in a few left the potential's cell as it was.", "In our tests the cohesive energies of 22 transition metals missed by 0.4 eV per atom on average, and a compound carries its elements' errors in proportion.", "The states at the Fermi level are averaged over about 0.1 eV.", "A label such as Ti1 counts that element's sites, in the structure's order.", "The formation energy is relative to ω-Ti (lower in r²SCAN than its usual form), hcp Zn and α-Ga.", "r²SCAN can give a metal moments that are too large, or that the real one lacks, and can choose the wrong order."], "caution": "Some of these results are doubtful; see the notes after them.", "values": {"formation_energy_eV_per_atom": -0.349, "energy_above_hull_meV_per_atom": 32, "cohesive_energy_eV_per_atom": 3.65, "band_gap_eV": 0.0, "states_at_fermi_level_per_eV_per_atom": 0.41, "unenhanced_sommerfeld_coefficient_mJ_per_K2_per_mol_of_atoms": 0.97, "density_g_per_cm3": 6.18, "volume_Å3_per_atom": 15.41, "magnetic_order": "antiferromagnetic", "kind_of_order_is_decided_in_this_method": false, "net_moment_μB_per_formula_unit": 0.0, "dimensions_of_bonding": 3, "is_polar": false, "nearest_neighbours_Å": {"Ti–Zn": 2.78, "Ga–Ga": 2.8}, "neighbours": {"Ti1": "8 Zn at 2.78 Å and 4 Ti at 2.80 Å [cuboctahedron]", "Ti2": "4 Zn at 2.78 Å, 4 Ti at 2.80 Å and 4 Ga at 2.81 Å [cuboctahedron]", "Zn": "8 Ti at 2.78 Å and 4 Zn at 2.80 Å [cuboctahedron]", "Ga": "4 Ga at 2.80 Å and 8 Ti at 2.81 Å [cuboctahedron]"}, "shortest_distances_of_other_pairs_Å": {"Zn–Ga": 3.95}, "lowest_mixture_of_other_formulas": [{"formula": "Ti5Ga3", "space_group": "I4/mcm", "share_of_atoms": 0.444, "formation_energy_eV_per_atom": -0.507, "structure_is_from": "the Materials Project"}, {"formula": "TiZn2", "space_group": "P6_3/mmc", "share_of_atoms": 0.333, "formation_energy_eV_per_atom": -0.29, "structure_is_from": "the Materials Project"}, {"formula": "TiZn", "space_group": "P4/mmm", "share_of_atoms": 0.222, "formation_energy_eV_per_atom": -0.263, "structure_is_by_analogy": true}], "energy_above_that_mixture_meV_per_atom": 32}, "structure": {"cell": {"a": 2.8, "c": 11.8}, "sites": [["Ti", "1a", 0, 0, 0], ["Ti", "2g", 0, 0, 0.3305], ["Zn", "2h", 0.5, 0.5, 0.1655], ["Ga", "1d", 0.5, 0.5, 0.5]], "relaxed_in": "r²SCAN", "before_relaxation": {"source": "a calculated one from the Alexandria database", "space_group": "P4/mmm", "cell": {"a": 2.835, "c": 11.635}, "sites": [["Ti", "1a", 0, 0, 0], ["Ti", "2g", 0, 0, 0.3342], ["Zn", "2h", 0.5, 0.5, 0.1664], ["Ga", "1d", 0.5, 0.5, 0.5]]}}, "notes_on_the_results": {"notes": ["Another structure of this formula, one from Alexandria in space group Cmmm, lies 20 meV per atom below the crystal. That structure has a formation energy of −0.369 eV per atom and 15.5 Å³ per atom, and is listed with 6 atoms in its primitive cell. On its own mesh of k-points, that structure's gap is zero in r²SCAN.", "The magnetic order is undecided, since the lowest states are too close to rank with confidence.", "In its magnetic order, a distortion strains the crystal by up to 0.5% and shifts atoms by up to 0.02 Å, which is averaged out in the structure that is given."]}, "run_times": {"relaxation_and_ground_state": ["The learned potential PET-MAD, first guess at the structure, which DFT may not use (6 atoms): 13 s on 4 vCPUs (AMD EPYC).", "r²SCAN single point, 13 runs: from 11 s (6 atoms, 484 k-points, light settings) to 48 s (12 atoms, 256 k-points, spin-polarised, light settings) on 4 vCPUs (Intel Xeon), summing to 6.0 min.", "r²SCAN single point, 12 runs (spin-polarised): from 6 s (12 atoms, 256 k-points, light settings) to 2.6 min (24 atoms, 512 k-points) on 16 vCPUs, summing to 5.3 min.", "r²SCAN relaxation, 9 runs (spin-polarised): from 8 s (6 atoms, 392 k-points, 6 steps) to 4.0 min (24 atoms, 512 k-points, 4 steps) on 16 vCPUs, summing to 7.6 min.", "r²SCAN single point with band energies (24 atoms, 512 k-points, bands at 133 k-points, spin-polarised): 74 s on 16 vCPUs (AMD EPYC).", "Together these used 4.2 vCPU-hours."]}}